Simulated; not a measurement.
{"formula": "Mg3RuPd2Sn3", "space_group": "P-62m", "property": "optical response and colour of a metal", "method": {"name": "r²SCAN", "program": "dft", "known_error": "In our tests on 21 metals, its reflectance near 633 nm missed the measured one by 4 percentage points in the median, but by 19 to 28 in copper, TiN and AuAl₂, and in an earlier test by 38 in VN."}, "notes": ["The spectrum is that of independent particles, without local fields or spin–orbit coupling. The free electrons' damping isn't calculated, but taken as 0.1 eV. The transitions between bands are smeared by 0.1 eV, and their lifetimes, which would smooth peaks and dips, are left out.", "A reflectance is a flat surface's at normal incidence, and the colour is that of its mirror reflection in daylight. They and ε are means over polarisations. The film is free-standing and has that mean ε, and the sunlight is AM1.5G. The sphere is far smaller than the wavelength, and a value for a range is a mean over photon energy. The dip is the lowest clear local minimum from 390 to 750 nm, and its place is only rough.", "The lowest plasmon is taken as the first energy at which ε₁ rises through zero with an ε₂ under 2, or under 5 if that zero is sharp. The strongest peak of energy loss can lie far higher. Over 8 eV ε₁ often grazes zero, so the plasmon can be many eV wide, and another zero could have counted. Its energy hasn't been tested against measurement."], "structure": {"cell": {"a": 7.566, "c": 3.369}, "sites": [["Mg", "3f", 0.3845, 0, 0], ["Ru", "1a", 0, 0, 0], ["Pd", "2d", "1/3", "2/3", 0.5], ["Sn", "3g", 0.7203, 0, 0.5]], "relaxed_in": "r²SCAN", "starting_structure": "a calculated one from the Alexandria database"}, "values": {"unscreened_plasma_energy_of_free_electrons_eV": 3.97, "least_unscreened_plasma_energy_over_polarisations_eV": 3.12, "polarisation_of_plasmon_and_onset": "across c", "lowest_plasmon_eV": 15.22, "interband_onset_eV": null, "reflectance_percent": {"450 nm": 46, "550 nm": 46, "633 nm": 51, "650 nm": 54}, "permittivity_at_633_nm": {"ε1": -1.9, "ε2": 13}, "dip_in_reflectance": {"wavelength_nm": 580, "reflectance_percent": 44}, "interband_ε2": {"0.5 eV": 75, "0.75 eV": 43, "1 eV": 23, "1.25 eV": 22, "1.5 eV": 22, "2 eV": 12, "3 eV": 15, "5 eV": 7.8}, "plasmonic_quality_−ε1/ε2_at_633_nm": 0.14, "colour_CIELAB": {"L*": 74, "a*": 1, "b*": -1, "C*": 1}, "sunlight_absorbed_by_an_opaque_piece_percent": 42, "daylight_through_a_10_nm_film_percent": 30, "width_of_hyperbolic_range_eV": 0.0, "absorption_of_a_small_sphere_in_water_um2_per_um3": {"400 to 700 nm": 16, "700 to 1350 nm": 5.7}, "mean_interband_ε2_from_800_to_2500_nm": 34}, "ground_state": {"method": "r²SCAN", "program": "dft", "energy_above_hull_meV_per_atom": 8, "magnetic_order": "none"}, "notes_on_the_results": {"notes": ["The free electrons' plasma energy is 3.97 eV (4.3 across c and 3.1 along c). The plasmon is given for light polarised across c, where the crystal conducts best. That polarisation's ε₁ first rises through zero at 2.10 eV, but with an ε₂ of 9.9 that is too damped to count as a plasmon. The lowest zero that is sharp, or has little loss, is the plasmon at 15.22 eV.", "Up to 8 eV, the mean ε₂ of the transitions between bands has a local peak of 16 at 2.4 eV. For light polarised across c, the ε₂ of the transitions between bands is already over 1 at 0.3 eV, the lowest energy that is looked at, so no onset is given. A clear window, in which it stays under 1 just above the plasmon, is looked for only where the plasmon lies under 5 eV.", "At 633 nm, by axis, ε is −2.9 + 10i across c and 0.11 + 19i along c. Depending on the polarisation, it reflects 49% across c and 53% along c, a contrast of 4 points.", "Between 0.5 and 5 eV, a small sphere of it in water absorbs with its most prominent peak at 2.00 eV, where its cross-section for each volume is 18 μm² per μm³ and ε is −2.0 + 10i for the polarisation that absorbs most. By 5 eV that cross-section has risen further, to 66. The sphere's plasmon needs ε₁ near −3.5 and a small ε₂.", "From 2.38 eV to 3.39 eV, ε₁ is negative for one polarisation and positive for another, and that is the widest of several such stretches. But to count as hyperbolic it has to be larger in size than ε₂ in both, and no such range is 0.05 eV wide. Within that stretch it comes nearest at 2.91 eV, where ε is 3.6 + 14i across c and −4.4 + 17i along c."]}, "run_times": {"this_property": ["r²SCAN single point with independent-particle optics (9 atoms, 468 k-points, 127 bands, k·p interpolation between the k-points): 86 s on 4 vCPUs (AMD EPYC)."]}}